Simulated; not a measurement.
{"formula": "TaVCrRu", "space_group": "P4mm", "property": "relaxed structure and formation energy", "method": {"name": "r²SCAN", "program": "dft", "known_error": "On alloys and other crystals with few anions or none in our tests, it missed measured formation enthalpies by 0.05 eV per atom and volumes by 1.5% on average. Its competing phases and elements may have used any of our builds. Put on one zero, their energies agreed within 0.13 meV per atom in nine of ten, but about one magnetic run in fifty ended in another state."}, "notes": ["A learned potential took the relaxation's first steps, and DFT finished it. No distortion of lower symmetry was looked for, except any that an order of spins or orbitals brings, so the crystal may be unstable against one.", "The values with spin–orbit coupling rest on a further run, with no atom moved. All the others leave it out.", "The hull is built from a list of measured and predicted phases of these elements, in the same method. Most of those were relaxed by a learned potential and then loosely by DFT, which in a few left the potential's cell as it was.", "In our tests the cohesive energies of 22 transition metals missed by 0.4 eV per atom on average, and a compound carries its elements' errors in proportion.", "The states at the Fermi level are averaged over about 0.1 eV.", "Our list of phases has no other structure of this formula, so none was compared.", "r²SCAN puts the magnetic metals Cr, Fe and Co too low in energy beside many of their compounds, so one that has been made can seem unstable, most of all where that element is among its competing phases. In our tests, the formation energies of CoSb, Co₂P, Zr₂Co, HfCo₂, FeGe, FeSi and Cr₃Si lay about 0.1 to 0.2 eV per atom above measured ones, but those of Pt's alloys with Cr or Fe (CrPt₃, FePt, FePt₃ and Fe₃Pt) lay about as far below."], "values": {"formation_energy_eV_per_atom": -0.236, "energy_above_hull_meV_per_atom": 54, "cohesive_energy_eV_per_atom": 5.84, "band_gap_eV": 0.0, "states_at_fermi_level_per_eV_per_atom": 0.31, "unenhanced_sommerfeld_coefficient_mJ_per_K2_per_mol_of_atoms": 0.74, "density_g_per_cm3": 11.44, "volume_Å3_per_atom": 13.97, "magnetic_order": "none", "list_of_orders": [{"order": "no moments", "energy_meV_per_magnetic_atom": -0.1}, {"order": "Cr opposed to V (spins opposed in all of the Cr–V pairs at 2.54 Å) (0.2 μB on V and 0.2 μB on Cr)", "energy_meV_per_magnetic_atom": 0}], "formation_energy_with_spin_orbit_eV_per_atom": -0.241, "band_gap_with_spin_orbit_eV": 0.0, "states_at_fermi_level_with_spin_orbit_per_eV_per_atom": 0.32, "dimensions_of_bonding": 3, "is_polar": true, "nearest_neighbours_Å": {"V–Cr": 2.54, "V–Ru": 2.63, "Ta–Cr": 2.64}, "neighbours": {"Ta": "4 Cr at 2.64 Å, 4 Ru at 2.70 Å, 2 V at 2.92 and 3.18 Å and 4 Ta at 3.03 Å", "V": "4 Cr at 2.54 Å, 4 Ru at 2.63 Å, 2 Ta at 2.92 and 3.18 Å and 4 V at 3.03 Å", "Cr": "4 V at 2.54 Å, 4 Ta at 2.64 Å, 1 Ru at 2.91 Å and 4 Cr at 3.03 Å", "Ru": "4 V at 2.63 Å, 4 Ta at 2.70 Å, 1 Cr at 2.91 Å and 4 Ru at 3.03 Å"}, "lowest_mixture_of_other_formulas": [{"formula": "Ta3VRu2", "space_group": "Cmmm", "share_of_atoms": 0.5, "formation_energy_eV_per_atom": -0.393, "structure_is_from": "our own calculations"}, {"formula": "V2Ru", "space_group": "I4/mmm", "share_of_atoms": 0.25, "formation_energy_eV_per_atom": -0.374, "structure_is_from": "OQMD"}, {"formula": "Cr", "share_of_atoms": 0.25}], "energy_above_that_mixture_meV_per_atom": 54}, "structure": {"cell": {"a": 3.027, "c": 6.096}, "sites": [["Ta", "1a", 0, 0, 0], ["V", "1a", 0, 0, 0.4791], ["Cr", "1b", 0.5, 0.5, 0.2542], ["Ru", "1b", 0.5, 0.5, 0.731]], "relaxed_in": "r²SCAN", "before_relaxation": {"source": "a calculated one from the Alexandria database", "space_group": "P4mm", "cell": {"a": 3.045, "c": 6.141}, "sites": [["Ta", "1a", 0, 0, 0], ["V", "1a", 0, 0, 0.4779], ["Cr", "1b", 0.5, 0.5, 0.2541], ["Ru", "1b", 0.5, 0.5, 0.7304]]}}, "notes_on_the_results": {"notes": ["The formation energy is relative to bcc Ta, bcc V, antiferromagnetic bcc Cr and hcp Ru.", "This is the lowest state found from 16 collinear starts. The list's distances and energies, per V or Cr atom, are from rougher runs with fewer k-points, on the structure relaxed from parallel spins. With the two compared states relaxed and with the full k-points, this state lies 0.3 meV per V or Cr atom below the state that parallel spins led to. Some spins of a parallel start turned over by themselves, so there is no relaxed parallel state to compare with."]}, "run_times": {"relaxation_and_ground_state": ["The learned potential PET-OMat, first guess at the structure, which DFT may not use (4 atoms): 10 s on 4 vCPUs (AMD EPYC).", "r²SCAN single point, 5 runs (spin-polarised): from 19 s (4 atoms, 192 k-points) to 3.9 min (8 atoms, 256 k-points, light settings) on 4 vCPUs (AMD EPYC), summing to 6.0 min.", "r²SCAN relaxation, 5 runs (4 atoms): from 10 s (648 k-points, 4 steps) to 73 s (576 k-points, spin-polarised, 16 steps) on 4 vCPUs (AMD EPYC), summing to 3.8 min.", "r²SCAN relaxation, 3 runs (4 atoms, 3,872 k-points): from 11 s (6 steps) to 41 s (spin-polarised, 5 steps) on 16 vCPUs (AMD EPYC), summing to 66 s.", "r²SCAN single point, 15 runs (light settings): from 6 s (4 atoms, 512 k-points) to 30 s (8 atoms, 256 k-points, spin-polarised) on 4 vCPUs (AMD EPYC), summing to 4.6 min.", "r²SCAN single point (16 atoms, 144 k-points, spin-polarised, light settings): 19 s on 16 vCPUs (AMD EPYC).", "r²SCAN single point with band energies (4 atoms, 810 k-points, bands at 337 k-points): 15 s on 4 vCPUs (AMD EPYC).", "r²SCAN single point with density of states (4 atoms, 2,744 k-points): 19 s on 4 vCPUs (AMD EPYC).", "r²SCAN+SOC single point with density of states (4 atoms, 2,744 k-points): 22 s on 16 vCPUs (AMD EPYC).", "Together these used 89 vCPU-minutes."]}}